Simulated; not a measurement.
{"formula": "MgAl2SiN4", "space_group": "I-42m", "property": "surface energy and band edges", "of": {"face": "(1 0 1)", "termination": "half a plane of Mg, with N at 0.60 Å beneath it as cut"}, "method": {"name": "r²SCAN on a slab, with HSE06 for the band edges that are marked so", "program": "dft", "known_error": "In our tests on ten faces, ionisation energies were on average 0.4 eV off in HSE06 and 0.8 in r²SCAN, and up to 1.1 and 1.7 too low (MgO), and seven faces' affinities 0.3 and 0.4 eV off on average, and up to 0.9 and 1.2; the surface energy is untested."}, "notes": ["The band edges are the crystal's own, and leave out the face's states in the gap.", "The cut leaves half of one plane on each side, and a face that ends in a whole plane can have very different values.", "The cut breaks 9.4 Al–N (1.90 Å) and 9.4 Mg–N (2.06 Å) bonds per nm², for the two new faces together.", "The slab is bare and stoichiometric. A learned potential (PET-OMat) chose its cut and starting positions, from which r²SCAN relaxed it, with its middle held. A reconstruction may have been missed.", "The remaining notes are on the crystal's structure and ground state.", "The gap in r²SCAN is typically 20 to 30% too narrow, by our tests."], "values": {"surface_energy_J_per_m2": 3.03, "ionisation_energy_eV": 5.69, "electron_affinity_eV": 1.88, "ionisation_energy_hse06_eV": 6.22, "electron_affinity_hse06_eV": 1.74, "gap_at_face_eV": 1.8, "filled_surface_states_above_valence_top_eV": 1.03, "empty_surface_states_below_conduction_bottom_eV": 0.98, "tensile_surface_stress_averaged_over_directions_N_per_m": 1.2, "outer_atoms_move_out_from_slab_middle_A": {"Mg": -0.26}}, "structure": {"cell": {"a": 4.466, "c": 8.417}, "sites": [["Mg", "2a", 0, 0, 0], ["Al", "4d", 0, 0.5, 0.25], ["Si", "2b", 0, 0, 0.5], ["N", "8i", 0.2211, 0.2211, 0.3737]], "relaxed_in": "r²SCAN", "starting_structure": "a calculated one from the Alexandria database", "slab": {"atoms": 80, "thickness_A": 19.7, "surface_cell": {"a": 4.47, "b": 9.53, "gamma": 90.0}}}, "ground_state": {"method": "r²SCAN", "program": "dft", "energy_above_hull_meV_per_atom": 43, "magnetic_order": "none"}, "run_times": {"this_property": ["The learned potential PET-OMat, first guess at the structure, which DFT may not use (8 atoms): 8 s on 4 vCPUs (AMD EPYC).", "The learned potential PET-OMat, screening and relaxations of candidate slabs, 4 runs (at most 128 atoms): from 66 s (1 face) to 9.6 min (13 faces) on 16 vCPUs, summing to 14 min.", "r²SCAN single point, 7 runs (cell with vacuum): from 14 s (48 atoms, 16 k-points) to 1.8 min (40 atoms, 143 k-points) on 16 vCPUs (AMD EPYC), summing to 4.2 min.", "r²SCAN single point, 8 runs: from 7 s (8 atoms, 150 k-points) to 71 s (8 atoms, 2,431 k-points) on 4 vCPUs (AMD EPYC), summing to 3.8 min.", "r²SCAN single point, 6 runs: from 3 s (8 atoms, 128 k-points) to 44 s (56 atoms, 10 k-points, cell with vacuum) on 4 vCPUs, summing to 1.9 min.", "r²SCAN relaxation in a fixed cell (32 atoms, 16 k-points, cell with vacuum, 5 steps): 29 s on 4 vCPUs (Intel Xeon 6975P-C).", "r²SCAN relaxation in a fixed cell, 2 runs (8 k-points, cell with vacuum): 22 s (48 atoms, 6 steps) and 26 s (56 atoms, 5 steps) on 16 vCPUs (Intel Xeon).", "r²SCAN relaxation in a fixed cell, 3 runs (cell with vacuum): from 19 s (48 atoms, 16 k-points, 4 steps) to 34 s (80 atoms, 8 k-points, 6 steps) on 16 vCPUs (AMD EPYC), summing to 83 s.", "r²SCAN single point with band energies, 3 runs (cell with vacuum): from 31 s (48 atoms, 16 k-points, bands at 24 k-points) to 62 s (88 atoms, 10 k-points, bands at 21 k-points) on 16 vCPUs (AMD EPYC), summing to 2.5 min.", "r²SCAN single point with band energies (8 atoms, 75 k-points, bands at 1 k-point): 5 s on 4 vCPUs (AMD EPYC).", "HSE06 single point with band energies (8 atoms, 75 k-points, bands at 4 k-points): 7 s on 16 vCPUs (AMD EPYC).", "HSE06 single point, 3 runs (cell with vacuum): from 21 s (32 atoms, 9 k-points) to 55 s (48 atoms, 6 k-points) on 16 vCPUs (AMD EPYC), summing to 1.8 min.", "Together these used 7.1 vCPU-hours.", "These runs were for 5 cuts of its faces together."]}}